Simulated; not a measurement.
{"formula": "ScPdSb", "space_group": "F-43m", "property": "lattice thermal conductivity", "of": {"temperature_K": 600}, "method": {"name": "the phonons' Boltzmann equation with three-phonon, four-phonon and isotope scattering, and wave-like tunnelling between branches, on forces from r²SCAN", "program": "The DFT code, phono3py 4.13 and FourPhonon 1.3, with our own scripts for the force constants", "known_error": "In our test of r²SCAN near 300 K on 44 crystals that are bonded in three dimensions, it lay typically 13% above single crystals' measured values and 50% above polycrystals', and one in ten was off by a factor of 2."}, "notes": ["The crystal is taken as perfectly ordered, and any mixing of its elements on one kind of site, as in a solid solution, would usually lower the conductivity, and greatly if their masses differ widely.", "The conductivity is a mean over directions, for the perfect lattice as it is at 0 K, whether or not that survives to this temperature.", "The force constants were fitted to the forces in 78 randomly displaced supercells, with Born charges found by perturbation theory with r²SCAN.", "The strongest bonds set the cubic forces' share, which says little of a loosely held atom.", "The carriers' medians are weighted by the heat that each mode carries, and that of the free path needn't be the product of the other two. These medians follow whichever modes still carry the heat, so more scattering can raise them.", "Branches are counted from the lowest at each wavevector.", "The phonons' mesh has 4,913 wavevectors, and a listed mode's share of the heat is that of all its equivalent wavevectors together. The modes nearest Γ also stand for the longer waves that the mesh misses, so their shares, and those of the lowest frequencies, depend on the mesh.", "Tunnelling between branches is in the conductivity, and is left out of the shares of the heat and of the medians.", "The grains' walls are taken to scatter every phonon.", "Wavevectors q are in the reciprocal axes of the conventional cell.", "The values leave out spin–orbit coupling."], "caution": "The crystal's structure or ground state is in some doubt; see the notes after the results.", "values": {"conductivity_W_per_m_K": 6.2, "isotopically_pure_conductivity_W_per_m_K": 6.3, "conductivity_in_100_nm_grains_W_per_m_K": 4.3, "frequency_below_which_heat_is_carried_in_100_nm_grains_cm-1": {"50%": 76, "90%": 139}, "percent_of_heat_by_the_lowest_three_branches_in_100_nm_grains": 89, "lattice_thermal_diffusivity_mm2_per_s": 3.2, "isochoric_heat_capacity_MJ_per_m3_K": 1.92, "heat_carriers": {"median_free_path_nm": 28, "median_speed_km_per_s": 2.4, "median_lifetime_ps": 10, "percent_of_heat_capacity_that_carries_half_the_heat": 2.3}, "frequency_below_which_heat_is_carried_cm-1": {"50%": 65, "90%": 114}, "percent_of_heat_by_frequency_cm-1": {"0 to 20": 7, "20 to 40": 19, "40 to 60": 19, "60 to 80": 20, "80 to 100": 18, "100 to 120": 8, "120 to 140": 2, "140 to 160": 3, "over 160": 4}, "percent_of_heat_by_branch": {"1": 27, "2": 30, "3": 35, "4": 3, "5": 1, "6": 2, "7 to 9": 2}, "modes_that_carry_the_most_heat": [{"branch": 3, "at": "q = (1/17, 1/17, 1/17)", "equivalent_wavevectors": 8, "frequency_cm-1": 27, "speed_km_per_s": 5.0, "lifetime_ps": 71, "percent_of_heat": 5.7}, {"branch": 3, "at": "q = (2/17, 0, 0)", "equivalent_wavevectors": 6, "frequency_cm-1": 29, "speed_km_per_s": 4.7, "lifetime_ps": 64, "percent_of_heat": 3.1}, {"branch": 3, "at": "q = (3/17, 1/17, 1/17)", "equivalent_wavevectors": 24, "frequency_cm-1": 50, "speed_km_per_s": 4.6, "lifetime_ps": 21, "percent_of_heat": 3.0}, {"branch": 3, "at": "q = (2/17, 2/17, 0)", "equivalent_wavevectors": 12, "frequency_cm-1": 43, "speed_km_per_s": 4.7, "lifetime_ps": 30, "percent_of_heat": 2.4}, {"branch": 1, "at": "q = (1/17, 1/17, 1/17)", "equivalent_wavevectors": 8, "frequency_cm-1": 13, "speed_km_per_s": 2.5, "lifetime_ps": 90, "percent_of_heat": 1.7}, {"branch": 2, "at": "q = (1/17, 1/17, 1/17)", "equivalent_wavevectors": 8, "frequency_cm-1": 13, "speed_km_per_s": 2.5, "lifetime_ps": 90, "percent_of_heat": 1.7}, {"branch": 3, "at": "q = (3/17, 3/17, 1/17)", "equivalent_wavevectors": 24, "frequency_cm-1": 65, "speed_km_per_s": 4.4, "lifetime_ps": 15, "percent_of_heat": 1.7}, {"branch": 3, "at": "q = (4/17, 2/17, 0)", "equivalent_wavevectors": 24, "frequency_cm-1": 65, "speed_km_per_s": 4.3, "lifetime_ps": 15, "percent_of_heat": 1.6}], "heat_capacity_weighted_anharmonic_linewidth_percent_of_frequency": 1.1, "cubic_forces_at_classical_thermal_displacements_percent_of_harmonic": 23, "four_phonon_percent_of_heat_carrying_phonons_scattering": 10, "tunnelling_percent_of_conductivity": 1}, "structure": {"cell": {"a": 6.342}, "sites": [["Sc", "4a", 0, 0, 0], ["Pd", "4c", 0.25, 0.25, 0.25], ["Sb", "4b", 0.5, 0.5, 0.5]], "relaxed_in": "r²SCAN", "starting_structure": "a calculated one from the Materials Project"}, "ground_state": {"method": "r²SCAN", "program": "dft", "energy_above_hull_meV_per_atom": 0, "magnetic_order": "none"}, "notes_on_the_results": {"notes": ["The conductivity would be 14% higher without four-phonon scattering, and 2% lower in the relaxation-time approximation.", "Our own correction for the longest sound waves, which phono3py's mesh samples poorly, gives 8% of the conductivity.", "By the fitted force constants, the lowest optical mode at Γ is 168 cm⁻¹, with 50% of its kinetic energy on Pd and 50% on Sb; and the lowest mode of the waves that double the cell, at L, is 80 cm⁻¹, moving the atoms mostly across the wavevector, with 55% of its kinetic energy on Pd and 37% on Sb.", "A separate calculation of its harmonic spectrum, by frozen waves, found no imaginary mode at its own wavevectors.", "The remaining notes are on the crystal's structure and ground state.", "Without spin–orbit coupling, a narrow gap in r²SCAN of a compound of Sb, Te, Hg or Tl can be too wide as well as too narrow."]}, "run_times": {"this_property": ["Drawing of randomly displaced supercells: 1 s on 4 vCPUs (AMD EPYC).", "r²SCAN single point, 82 runs: from 10 s (18 atoms, 48 k-points) to 61 s (30 atoms, 80 k-points) on 16 vCPUs (AMD EPYC), summing to 34 min.", "r²SCAN DFPT permittivity and Born charges with their ground state (3 atoms, 7×7×7 k-mesh, further k-points of its own for the field's response): 20 s on 4 vCPUs (AMD EPYC).", "phono3py and FourPhonon, phonon Boltzmann transport with three-phonon scattering and randomly sampled four-phonon processes, after a fit of force constants to given forces (3 atoms, 4,913 three-phonon q-points): 89 s on 16 vCPUs (AMD EPYC).", "Together these used 9.4 vCPU-hours."]}}